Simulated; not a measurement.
{"formula": "Ba2PdPt4As3", "space_group": "P-4m2", "property": "optical response and colour of a metal", "method": {"name": "r²SCAN", "program": "dft", "known_error": "In our tests on 21 metals, its reflectance near 633 nm missed the measured one by 4 percentage points in the median, but by 19 to 28 in copper, TiN and AuAl₂, and in an earlier test by 38 in VN."}, "notes": ["The spectrum is that of independent particles, without local fields or spin–orbit coupling. The free electrons' damping isn't calculated, but taken as 0.1 eV. The transitions between bands are smeared by 0.1 eV, and their lifetimes, which would smooth peaks and dips, are left out.", "A reflectance is a flat surface's at normal incidence, and the colour is that of its mirror reflection in daylight. They and ε are means over polarisations. The film is free-standing and has that mean ε, and the sunlight is AM1.5G. The sphere is far smaller than the wavelength, and a value for a range is a mean over photon energy. The dip is the lowest clear local minimum from 390 to 750 nm, and its place is only rough.", "The lowest plasmon is taken as the first energy at which ε₁ rises through zero with an ε₂ under 2, or under 5 if that zero is sharp. The strongest peak of energy loss can lie far higher. Over 8 eV ε₁ often grazes zero, so the plasmon can be many eV wide, and another zero could have counted. Its energy hasn't been tested against measurement."], "structure": {"cell": {"a": 4.557, "c": 10.076}, "sites": [["Ba", "2g", 0, 0.5, 0.2427], ["Pd", "1a", 0, 0, 0], ["Pt", "1c", 0.5, 0.5, 0.5], ["Pt", "1d", 0, 0, 0.5], ["Pt", "2g", 0, 0.5, 0.8689], ["As", "1b", 0.5, 0.5, 0], ["As", "2g", 0, 0.5, 0.6221]], "relaxed_in": "r²SCAN", "starting_structure": "a calculated one from the Alexandria database"}, "values": {"unscreened_plasma_energy_of_free_electrons_eV": 3.62, "least_unscreened_plasma_energy_over_polarisations_eV": 2.58, "polarisation_of_plasmon_and_onset": "across c", "lowest_plasmon_eV": 12.65, "interband_onset_eV": null, "reflectance_percent": {"450 nm": 44, "550 nm": 48, "633 nm": 43, "650 nm": 44}, "permittivity_at_633_nm": {"ε1": 1.3, "ε2": 11}, "dip_in_reflectance": {"wavelength_nm": 620, "reflectance_percent": 43}, "interband_ε2": {"0.5 eV": 42, "0.75 eV": 25, "1 eV": 19, "1.25 eV": 15, "1.5 eV": 19, "2 eV": 11, "3 eV": 8.8, "5 eV": 7.1}, "colour_CIELAB": {"L*": 74, "a*": -7, "b*": 3, "C*": 8}, "sunlight_absorbed_by_an_opaque_piece_percent": 49, "daylight_through_a_10_nm_film_percent": 33, "width_of_hyperbolic_range_eV": 0.0, "absorption_of_a_small_sphere_in_water_um2_per_um3": {"400 to 700 nm": 19, "700 to 1350 nm": 8.2}, "mean_interband_ε2_from_800_to_2500_nm": 22}, "ground_state": {"method": "r²SCAN", "program": "dft", "energy_above_hull_meV_per_atom": 114, "magnetic_order": "none"}, "notes_on_the_results": {"notes": ["The free electrons' plasma energy is 3.62 eV (4.0 across c and 2.6 along c). The plasmon is given for light polarised across c, where the crystal conducts best. That polarisation's ε₁ first rises through zero at 1.33 eV, but with an ε₂ of 12 that is too damped to count as a plasmon. The lowest zero that is sharp, or has little loss, is the plasmon at 12.65 eV. By axis, the lowest plasmons are: none under 8 eV (a zero at 1.33 eV is too damped) across c and 2.83 eV (a zero at 0.94 eV is too damped) along c.", "Up to 8 eV, the mean ε₂ of the transitions between bands has a local peak of 16 at 2.4 eV. For light polarised across c, the ε₂ of the transitions between bands is already over 1 at 0.3 eV, the lowest energy that is looked at, so no onset is given. A clear window, in which it stays under 1 just above the plasmon, is looked for only where the plasmon lies under 5 eV.", "At 633 nm, by axis, ε is 5.9 + 9.0i across c and −8.0 + 16i along c. Depending on the polarisation, it reflects 34% across c and 62% along c, a contrast of 28 points.", "Between 0.5 and 5 eV, a small sphere of it in water absorbs with its most prominent peak at 2.75 eV, where its cross-section for each volume is 31 μm² per μm³ and ε is −1.4 + 4.4i for the polarisation that absorbs most. By 5 eV that cross-section has risen further, to 45. The sphere's plasmon needs ε₁ near −3.5 and a small ε₂.", "From 1.56 eV to 2.74 eV, ε₁ is negative for one polarisation and positive for another, and that is the widest of several such stretches. But to count as hyperbolic it has to be larger in size than ε₂ in both, and no such range is 0.05 eV wide. Within that stretch it comes nearest at 2.00 eV, where ε is 6.8 + 9.0i across c and −7.4 + 15i along c."]}, "run_times": {"this_property": ["r²SCAN single point with independent-particle optics (10 atoms, 294 k-points, 147-point k-mesh for the optics, 176 bands, k·p interpolation between the k-points): 64 s on 4 vCPUs (AMD EPYC)."]}}